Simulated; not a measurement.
{"formula": "TiV6W5", "space_group": "Immm", "property": "magnetic ground state among collinear orders", "method": {"name": "r²SCAN", "program": "dft", "known_error": "On metals with no moment on V to Ni or in an f shell in our tests, it told rightly whether a magnet has a net moment or is an antiferromagnet in 4 of 7, gave moments to 7 of 18 that have no magnetic order, and made weak magnets' moments several times too large. Its competing phases and elements may have used any of our builds. Put on one zero, their energies agreed within 0.13 meV per atom in nine of ten, but about one magnetic run in fifty ended in another state."}, "notes": ["The moments are spins alone, and a site's is that within a sphere whose radius is about 0.4 of its atom's shortest bond.", "A label such as V1 counts that element's sites, in the structure's order.", "The values with spin–orbit coupling rest on a further run, with no atom moved and the spins started along c. All the others leave it out.", "The polarisation is averaged over about 0.1 eV.", "Moments that are too large can reverse the polarisation's sign, as they do in iron.", "In our tests r²SCAN made most magnetic metals' net moments too large, a few by over half. A weak moment can be several times too large, and even a large one may not be real."], "caution": "Some of these results are doubtful; see the notes after them.", "structure": {"cell": {"a": 4.333, "b": 6.148, "c": 13.07}, "sites": [["Ti", "2a", 0, 0, 0], ["V", "4h", 0, 0.244, 0.5], ["V", "8l", 0, 0.2526, 0.1686], ["W", "2d", 0.5, 0, 0.5], ["W", "4i", 0, 0, 0.3325], ["W", "4j", 0.5, 0, 0.1635]], "relaxed_in": "r²SCAN", "starting_structure": "a calculated one from the Alexandria database"}, "values": {"magnetic_order": "ferromagnetic", "kind_of_order_is_decided_in_this_method": false, "net_moment_μB_per_formula_unit": 0.94, "magnetisation_T": 0.063, "site_moments_μB": {"Ti": 0.27, "V1": 0.19, "V2": 0.09, "W1": -0.06, "W2": -0.03, "W3": -0.05}, "spin_polarisation_at_fermi_level_percent": 7, "with_spin_orbit": {"sizes_of_spin_moments_μB": {"Ti": 0.31, "V": {"from": 0.09, "to": 0.22}}, "net_spin_moment_μB_per_formula_unit": 1.04}, "without_it_on_the_same_k_points": {"sizes_of_spin_moments_μB": {"Ti": 0.3, "V": {"from": 0.08, "to": 0.23}}, "net_spin_moment_μB_per_formula_unit": 0.99}, "list_of_orders": [{"order": "spins opposed in all of the Ti–V1 pairs at 6.71 Å", "energy_meV_per_magnetic_atom": -0.7}, {"order": "parallel spins", "energy_meV_per_magnetic_atom": 0}, {"order": "no moments", "energy_meV_per_magnetic_atom": 1.5}]}, "ground_state": {"method": "r²SCAN", "program": "dft", "energy_above_hull_meV_per_atom": 17}, "notes_on_the_results": {"notes": ["By their coarse meshes of k-points, the list's energies can be several meV off.", "The magnetic order is undecided, since the lowest states are too close to rank with confidence. One of them has opposed spins and no net moment, and the values are for another. DFT often gives a metal weak moments that the real one lacks, so this one's may not be real.", "This is the lowest state found from 11 collinear starts. The list's distances and energies, per magnetic atom, are from rougher runs with fewer k-points, on the structure relaxed from parallel spins. With the two compared states relaxed and with the full k-points, the best other state lies within 0.1 meV per magnetic atom of it. The atoms that count as magnetic here are all of the Ti and 1/3 of the V."]}}